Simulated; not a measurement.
{"formula": "RhPt6Au", "space_group": "C2/m", "property": "orbital make-up of the electronic states", "method": {"name": "r²SCAN, with Löwdin's projections of the states", "program": "our DFT code", "known_error": "In our tests on 61 crystals, our DFT code and VASP agreed within 0.05 eV on a centre and 1 point on a share nine times in ten, but another choice of orbitals often changes a share by 10 to 60% of itself, and typically moves a centre by 0.1 eV, or by 0.3 for an early metal's d and 0.7 for a metal's p."}, "notes": ["Our DFT code projects the states on free atoms' orbitals, made orthogonal by Löwdin's method, and our own script averages over energy, so counts and shares are approximate.", "A shell's centre is the mean energy of the middle 80% of its filled states, over all its element's atoms, and its marks are the means around their 10% and 90% points. Its count includes its share of the bonds, so a formally empty shell has one too.", "Energies are from the Fermi level, and states are counted down to −12 eV. A shell may have gaps between its marks, so its centre is a mean and needn't be a level. Weight in a distant band can pull a mark far out, and the centre too.", "Densities of states are of both spins, and are converged to about 5%, except beside narrow peaks and in dips. Those at the Fermi level are averaged over about 0.1 eV, so beside a steep edge they take in its tail.", "The rest of the states lies in shells that aren't named, such as most elements' outer s, or in no orbital, as between the atoms. Most metals' empty p shells aren't projected on, so their neighbours' counts and shares take in part of that weight.", "These states are calculated without spin–orbit coupling, which would split Au 5d and Pt 5d.", "The remaining notes are on the crystal's structure and ground state.", "The magnetic orders were compared without spin–orbit coupling, which is strong on Rh, and can change which is lowest.", "r²SCAN can give a metal moments that are too large, or that the real one lacks, and can choose the wrong order."], "values": {"filled_shells": {"Rh 4d": {"electrons_per_atom": 8.1, "centre_eV": -2.76, "lower_mark_eV": -5.7, "upper_mark_eV": -0.4}, "Pt 5d": {"electrons_per_atom": 8.9, "centre_eV": -3.31, "lower_mark_eV": -6.0, "upper_mark_eV": -0.7}, "Au 5d": {"electrons_per_atom": 9.6, "centre_eV": -4.54, "lower_mark_eV": -6.5, "upper_mark_eV": -1.6}}, "states_at_the_fermi_level_per_eV_per_atom": 1.16, "mean_states_per_eV_per_atom_in_ranges_from_the_fermi_level": {"−1.5 to 0 eV": 1.28, "−0.3 to 0 eV": 1.35, "0 to 0.3 eV": 1.04, "0 to 1.5 eV": 0.58}, "shares_at_the_fermi_level_percent": {"Pt 5d": 76, "Rh 4d": 16, "Au 5d": 3, "the rest": 6}, "states_at_the_fermi_level_per_eV_per_atom_of_its_element": {"Rh 4d": 1.44, "Pt 5d": 1.17, "Au 5d": 0.31}}, "structure": {"cell": {"a": 8.846, "b": 3.925, "c": 7.952, "beta": 116.63}, "sites": [["Rh", "2a", 0, 0, 0], ["Pt", "4i", 0.2475, 0, 0.3708], ["Pt", "4i", 0.25, 0, 0.8779], ["Pt", "4i", 0.4991, 0, 0.7575], ["Au", "2c", 0, 0, 0.5]], "relaxed_in": "r²SCAN", "starting_structure": "a calculated one from the Alexandria database"}, "ground_state": {"method": "r²SCAN", "program": "our DFT code", "energy_above_hull_meV_per_atom": 38, "magnetic_order": "ferromagnetic"}, "notes_on_the_results": {"notes": ["Within 1.5 eV of the Fermi level the density of states, per eV and atom and averaged over about 0.1 eV, is highest (1.56) at −0.35 eV. Within 1.5 eV of the Fermi level it is lowest (0.27) at the upper end of that range."]}, "run_times": {"this_property": ["Our DFT code, r²SCAN single point with density of states (8 atoms, 10×10×10 k-mesh, 19×19×19 k-mesh for the density of states, spin-polarised): 5.7 min on 16 vCPUs (Intel Xeon)."]}}